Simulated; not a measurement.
{"material": "RuAl(110) on Pd₂Si(10−11) (Fe₂P structure)", "family": "metal films on ceramics with which they would react", "design": {"metal": "RuAl(110)", "substrate": "Pd2Si(10-11)"}, "interface": "RuAl(110) on Pd₂Si(10−11) (Fe₂P structure)", "metal_structure": "caesium chloride", "model": "A clean film on a clean face, at 0 K. It is strained to a common cell with at least six of its atoms to a layer, and never to a smaller one or a multiple of that, even where the two lattices match, so it usually meets the face at many different sites. The work of adhesion is the work to part them, or twice the metal's surface energy if that is less. The contact angle follows from it by the Young–Dupré equation.", "method": "r²SCAN+rVV10 with PAW at 450 eV, in the DFT code. The learned potential PET-MAD searched for the face's reconstruction and the film's placing, and DFT relaxed the lowest that it found, with the ceramic's lower half held and the film's outer layers rigid. There is no dipole correction. Each material's crystal and surface energy, and an insulator's band edges, were calculated once beforehand, and aren't among this design's timed runs.", "check_against_measurements": {"summary": "This method failed its check. On 45 pairs that would react, changes in the work of adhesion were 1.3 J/m² from those of liquid drops, mostly read at second hand, where 0.45 was allowed and predicting none gives 0.94. Under half of the large changes had the right sign. The drops' works were divided by 0.78, for temperature. A real drop lies on the products of its reaction, while this film lies on the unreacted crystal. The angle was not scored, and the height and any barrier are unchecked.", "properties": {}}, "warnings": ["The film is perfectly ordered, and none of its elements is let gather at a face. Its contact angle is only formal."], "work_of_adhesion_J_per_m2": 3.63, "work_to_part_J_per_m2": 3.63, "work_to_part_before_sides_relax_J_per_m2": 4.69, "work_to_part_by_PET_MAD_J_per_m2": 3.17, "given_back_as_sides_relax_J_per_m2": {"film": 0.11, "ceramic": 0.95}, "contact_angle_degrees": 70, "metal_surface_energy_J_per_m2": 2.7, "ceramic_surface_energy_mean_of_both_faces_J_per_m2": 1.93, "first_layer_above_highest_ceramic_atom_angstrom": 1.81, "first_layer_to_nearest_ceramic_atom": {"Al–Pd": {"least_angstrom": 2.49, "mean_angstrom": 2.55, "film_atoms": 7, "film_atoms_near_the_least": 7, "near_means_within_angstrom": 0.35}, "Al–Si": {"least_angstrom": 2.75, "mean_angstrom": 2.89, "film_atoms": 7, "film_atoms_near_the_least": 7, "near_means_within_angstrom": 0.35}, "Ru–Pd": {"least_angstrom": 2.73, "mean_angstrom": 2.83, "film_atoms": 7, "film_atoms_near_the_least": 7, "near_means_within_angstrom": 0.35}, "Ru–Si": {"least_angstrom": 2.28, "mean_angstrom": 2.35, "film_atoms": 7, "film_atoms_near_the_least": 7, "near_means_within_angstrom": 0.35}}, "in_the_top_angstrom_of_a_cell_of_the_bare_face": "2 Pd and 2 Si", "area_angstrom2": 85.1, "film_principal_strains": [0.0249, -0.0534], "angle_as_laid_between_film_shortest_in_plane_bond_and_face_shortest_repeat_degrees": 22.2, "k_mesh": [4, 2, 1], "crystals": ["Pd₂Si is indexed in P-62m, with a = 6.460 Å, c = 3.479 Å, as DFT relaxed it. It started from the Crystallography Open Database's entry 9017376, which PET-MAD relaxed first.", "RuAl is indexed in Pm-3m, with a = 2.977 Å, as DFT relaxed it. It started from the Crystallography Open Database's entry 1527371, which PET-MAD relaxed first."], "structure_relaxed_by_PET_MAD": {"cell_angstrom": [[-4.493, 5.801, 0.0], [-10.181, -5.801, 0.0], [0.0, 0.0, 27.268]], "elements": ["Pd", "Pd", "Pd", "Pd", "Pd", "Pd", "Si", "Si", "Pd", "Pd", "Si", "Si", "Si", "Si", "Pd", "Pd", "Pd", "Pd", "Pd", "Pd", "Pd", "Pd", "Pd", "Pd", "Si", "Si", "Pd", "Pd", "Si", "Si", "Si", "Si", "Pd", "Pd", "Pd", "Pd", "Pd", "Pd", "Pd", "Pd", "Pd", "Pd", "Si", "Si", "Pd", "Pd", "Si", "Si", "Si", "Si", "Pd", "Pd", "Pd", "Pd", "Al", "Al", "Al", "Al", "Al", "Al", "Al", "Ru", "Ru", "Ru", "Ru", "Ru", "Ru", "Ru", "Al", "Al", "Al", "Al", "Al", "Al", "Al", "Ru", "Ru", "Ru", "Ru", "Ru", "Ru", "Ru", "Al", "Al", "Al", "Al", "Al", "Al", "Al", "Ru", "Ru", "Ru", "Ru", "Ru", "Ru", "Ru", "Al", "Al", "Al", "Al", "Al", "Al", "Al", "Ru", "Ru", "Ru", "Ru", "Ru", "Ru", "Ru"], "positions_angstrom": [[-10.584, -0.358, 5.5], [-3.247, -0.358, 5.5], [-5.583, 1.277, 5.825], [-8.427, -4.524, 5.825], [-11.185, -4.386, 6.166], [-8.341, 1.415, 6.166], [-9.874, -2.426, 6.376], [-7.03, 3.374, 6.376], [-12.352, -1.913, 6.878], [-5.015, -1.913, 6.878], [-3.288, 1.673, 6.707], [-10.625, 1.673, 6.707], [-14.265, -0.186, 7.255], [-6.928, -0.186, 7.255], [-4.877, 3.381, 7.457], [-7.721, -2.42, 7.457], [-9.458, -0.333, 8.05], [-2.121, -0.333, 8.05], [-4.834, 0.491, 8.306], [-12.172, 0.491, 8.306], [-10.018, -3.676, 8.591], [-7.174, 2.124, 8.591], [-2.618, 2.236, 9.062], [-9.955, 2.236, 9.062], [-11.46, -1.576, 9.264], [-4.123, -1.576, 9.264], [-3.908, 4.712, 9.625], [-6.965, -0.937, 9.567], [-4.981, 2.58, 9.804], [-7.842, -3.359, 9.852], [-1.273, 0.688, 10.336], [-8.728, 0.523, 10.366], [-9.581, -1.807, 10.798], [-6.535, 4.248, 10.621], [-3.71, 0.915, 11.161], [-11.099, 0.441, 10.86], [-6.489, 1.312, 11.215], [-9.292, -4.756, 11.196], [-12.378, -1.879, 11.96], [-8.754, 2.781, 11.443], [-4.96, 3.761, 13.11], [-7.082, -2.335, 11.917], [-13.518, -0.12, 13.303], [-5.297, -0.846, 11.299], [-8.757, 0.508, 13.093], [-1.452, 0.88, 12.809], [-10.58, -1.099, 13.352], [-6.941, 2.317, 13.376], [-3.925, 1.531, 13.434], [-9.788, 3.096, 13.544], [-11.478, 1.286, 13.398], [-3.36, -1.118, 13.26], [-6.052, -0.206, 13.441], [-9.518, -3.243, 13.334], [-21.085, 4.299, 15.412], [-19.353, -0.667, 15.516], [-22.124, 0.188, 15.506], [-23.102, -3.973, 15.489], [-24.837, 0.981, 15.499], [-25.821, -3.136, 15.355], [-18.363, 3.478, 15.419], [-14.796, 0.194, 15.239], [-17.443, 0.943, 15.336], [-20.213, 1.845, 15.261], [-21.286, -2.295, 15.378], [-22.972, 2.642, 15.299], [-23.956, -1.428, 15.359], [-26.728, -0.7, 15.219], [-16.123, 0.574, 17.545], [-18.85, 1.409, 17.504], [-21.593, 2.243, 17.523], [-22.612, -1.884, 17.563], [-19.88, -2.714, 17.515], [-25.332, -1.071, 17.486], [-28.081, -0.245, 17.481], [-19.737, 3.895, 17.513], [-17.982, -1.089, 17.543], [-20.728, -0.225, 17.555], [-26.223, 1.404, 17.547], [-23.476, 0.616, 17.562], [-24.469, -3.556, 17.534], [-17.001, 3.073, 17.508], [-21.119, 4.313, 19.662], [-19.364, -0.659, 19.662], [-22.102, 0.17, 19.662], [-23.086, -3.973, 19.662], [-24.84, 0.998, 19.662], [-25.824, -3.145, 19.662], [-18.381, 3.484, 19.662], [-14.765, 0.17, 19.662], [-17.503, 0.998, 19.662], [-20.241, 1.827, 19.662], [-21.225, -2.316, 19.662], [-22.98, 2.656, 19.662], [-23.963, -1.488, 19.662], [-26.701, -0.659, 19.662], [-16.134, 0.584, 21.768], [-18.872, 1.413, 21.768], [-21.611, 2.241, 21.768], [-22.594, -1.902, 21.768], [-19.856, -2.73, 21.768], [-25.332, -1.073, 21.768], [-28.07, -0.244, 21.768], [-19.75, 3.899, 21.768], [-17.995, -1.073, 21.768], [-20.733, -0.244, 21.768], [-26.21, 1.413, 21.768], [-23.471, 0.584, 21.768], [-24.455, -3.559, 21.768], [-17.012, 3.07, 21.768]]}, "structure_relaxed_by_DFT": {"cell_angstrom": [[-4.493, 5.801, 0.0], [-10.181, -5.801, 0.0], [0.0, 0.0, 27.268]], "elements": ["Pd", "Pd", "Pd", "Pd", "Pd", "Pd", "Si", "Si", "Pd", "Pd", "Si", "Si", "Si", "Si", "Pd", "Pd", "Pd", "Pd", "Pd", "Pd", "Pd", "Pd", "Pd", "Pd", "Si", "Si", "Pd", "Pd", "Si", "Si", "Si", "Si", "Pd", "Pd", "Pd", "Pd", "Pd", "Pd", "Pd", "Pd", "Pd", "Pd", "Si", "Si", "Pd", "Pd", "Si", "Si", "Si", "Si", "Pd", "Pd", "Pd", "Pd", "Al", "Al", "Al", "Al", "Al", "Al", "Al", "Ru", "Ru", "Ru", "Ru", "Ru", "Ru", "Ru", "Al", "Al", "Al", "Al", "Al", "Al", "Al", "Ru", "Ru", "Ru", "Ru", "Ru", "Ru", "Ru", "Al", "Al", "Al", "Al", "Al", "Al", "Al", "Ru", "Ru", "Ru", "Ru", "Ru", "Ru", "Ru", "Al", "Al", "Al", "Al", "Al", "Al", "Al", "Ru", "Ru", "Ru", "Ru", "Ru", "Ru", "Ru"], "positions_angstrom": [[-10.584, -0.358, 5.5], [-3.247, -0.358, 5.5], [-5.583, 1.277, 5.825], [-8.427, -4.524, 5.825], [-11.185, -4.386, 6.166], [-8.341, 1.415, 6.166], [-9.874, -2.426, 6.376], [-7.03, 3.374, 6.376], [-12.352, -1.913, 6.878], [-5.015, -1.913, 6.878], [-3.288, 1.673, 6.707], [-10.625, 1.673, 6.707], [-14.265, -0.186, 7.255], [-6.928, -0.186, 7.255], [-4.877, 3.381, 7.457], [-7.721, -2.42, 7.457], [-9.458, -0.333, 8.05], [-2.121, -0.333, 8.05], [-4.834, 0.491, 8.306], [-12.172, 0.491, 8.306], [-10.018, -3.676, 8.591], [-7.174, 2.124, 8.591], [-2.618, 2.236, 9.062], [-9.955, 2.236, 9.062], [-11.46, -1.576, 9.264], [-4.123, -1.576, 9.264], [-3.898, 4.682, 9.641], [-6.989, -0.926, 9.564], [-4.986, 2.562, 9.778], [-7.847, -3.324, 9.823], [-1.253, 0.649, 10.274], [-8.734, 0.532, 10.356], [-9.578, -1.787, 10.79], [-6.539, 4.225, 10.6], [-3.701, 0.894, 11.149], [-11.091, 0.439, 10.838], [-6.482, 1.322, 11.207], [-9.277, -4.729, 11.128], [-12.434, -1.813, 12.014], [-8.754, 2.774, 11.448], [-4.962, 3.732, 13.07], [-7.096, -2.316, 11.921], [-13.602, -0.084, 13.272], [-5.302, -0.847, 11.271], [-8.762, 0.471, 13.015], [-1.417, 0.814, 12.739], [-10.556, -1.114, 13.315], [-6.959, 2.315, 13.353], [-3.853, 1.572, 13.406], [-9.813, 3.079, 13.531], [-11.498, 1.282, 13.351], [-3.37, -1.111, 13.246], [-6.07, -0.217, 13.411], [-9.525, -3.267, 13.3], [-21.097, 4.27, 15.378], [-19.36, -0.667, 15.473], [-22.132, 0.208, 15.459], [-23.112, -3.993, 15.439], [-24.851, 0.967, 15.444], [-25.825, -3.129, 15.308], [-18.373, 3.472, 15.389], [-14.823, 0.185, 15.244], [-17.43, 0.929, 15.305], [-20.208, 1.834, 15.21], [-21.317, -2.285, 15.342], [-22.992, 2.641, 15.272], [-23.937, -1.438, 15.307], [-26.749, -0.707, 15.147], [-16.128, 0.576, 17.511], [-18.861, 1.407, 17.455], [-21.597, 2.238, 17.472], [-22.622, -1.882, 17.525], [-19.888, -2.713, 17.465], [-25.341, -1.074, 17.424], [-28.081, -0.25, 17.432], [-19.745, 3.896, 17.465], [-17.989, -1.091, 17.489], [-20.736, -0.229, 17.495], [-26.224, 1.402, 17.487], [-23.488, 0.615, 17.5], [-24.472, -3.555, 17.472], [-17.007, 3.065, 17.447], [-21.124, 4.314, 19.594], [-19.369, -0.658, 19.594], [-22.107, 0.171, 19.594], [-23.091, -3.972, 19.594], [-24.846, 0.999, 19.594], [-25.829, -3.144, 19.594], [-18.386, 3.485, 19.594], [-14.77, 0.171, 19.594], [-17.508, 0.999, 19.594], [-20.246, 1.828, 19.594], [-21.23, -2.315, 19.594], [-22.985, 2.657, 19.594], [-23.968, -1.487, 19.594], [-26.706, -0.658, 19.594], [-16.139, 0.585, 21.7], [-18.877, 1.414, 21.7], [-21.616, 2.242, 21.7], [-22.599, -1.901, 21.7], [-19.861, -2.73, 21.7], [-25.337, -1.072, 21.7], [-28.076, -0.244, 21.7], [-19.755, 3.9, 21.7], [-18.0, -1.072, 21.7], [-20.738, -0.244, 21.7], [-26.215, 1.414, 21.7], [-23.476, 0.585, 21.7], [-24.46, -3.558, 21.7], [-17.017, 3.071, 21.7]]}, "notes_on_the_results": {"warnings": ["By PET-MAD's energies of known phases, these two would react, by 0.09 eV an atom. This is their contact before any new phase has grown."]}, "run_times": ["search of a film's placings with PET-MAD (110 atoms): 148 s on 16 vCPUs (AMD EPYC).", "r²SCAN+rVV10 relaxation of a slab, 7 runs (54 to 110 atoms): 69 to 897 s each on 16 vCPUs (AMD EPYC, Intel Xeon)."]}